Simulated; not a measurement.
{"formula": "Pt2FeAl", "space_group": "Pmmn", "property": "optical response and colour of a metal", "method": {"name": "r²SCAN", "program": "dft", "known_error": "In our tests on 21 metals, its reflectance near 633 nm missed the measured one by 4 percentage points in the median, but by 19 to 28 in copper, TiN and AuAl₂, and in an earlier test by 38 in VN."}, "notes": ["The spectrum is that of independent particles, without local fields or spin–orbit coupling. The free electrons' damping isn't calculated, but taken as 0.1 eV. The transitions between bands are smeared by 0.1 eV, and their lifetimes, which would smooth peaks and dips, are left out.", "A reflectance is a flat surface's at normal incidence, and the colour is that of its mirror reflection in daylight. They and ε are means over polarisations. The film is free-standing and has that mean ε, and the sunlight is AM1.5G. The sphere is far smaller than the wavelength, and a value for a range is a mean over photon energy.", "These are the figures of the magnetic order that is given, and can change much with that order. The plasma energy and colour can be far off if the moments are false.", "The lowest plasmon is taken as the first energy at which ε₁ rises through zero with an ε₂ under 2, or under 5 if that zero is sharp. The strongest peak of energy loss can lie far higher. Over 8 eV ε₁ often grazes zero, so the plasmon can be many eV wide, and another zero could have counted. Its energy hasn't been tested against measurement.", "The remaining notes are on the crystal's structure and ground state.", "r²SCAN puts the magnetic metals Cr, Fe and Co too low in energy beside many of their compounds, so one that has been made can seem unstable, most of all where that element is among its competing phases.", "r²SCAN can give a metal moments that are too large, or that the real one lacks, and can choose the wrong order."], "values": {"unscreened_plasma_energy_of_free_electrons_eV": 4.24, "least_unscreened_plasma_energy_over_polarisations_eV": 2.69, "polarisation_of_plasmon_and_onset": "along a", "lowest_plasmon_eV": 17.79, "interband_onset_eV": null, "reflectance_percent": {"450 nm": 52, "550 nm": 56, "633 nm": 58, "650 nm": 58}, "permittivity_at_633_nm": {"ε1": -2.0, "ε2": 24}, "interband_ε2": {"0.5 eV": 27, "0.75 eV": 43, "1 eV": 44, "1.25 eV": 40, "1.5 eV": 31, "2 eV": 23, "3 eV": 14, "5 eV": 7.8}, "plasmonic_quality_−ε1/ε2_at_633_nm": 0.08, "colour_CIELAB": {"L*": 80, "a*": 0, "b*": 3, "C*": 4}, "sunlight_absorbed_by_an_opaque_piece_percent": 41, "daylight_through_a_10_nm_film_percent": 21, "width_of_hyperbolic_range_eV": 0.0, "absorption_of_a_small_sphere_in_water_um2_per_um3": {"400 to 700 nm": 14, "700 to 1350 nm": 4.2}, "mean_interband_ε2_from_800_to_2500_nm": 39}, "structure": {"origin_choice": 2, "cell": {"a": 4.503, "b": 5.54, "c": 4.564}, "sites": [["Pt", "4e", 0.25, 0.4999, 0.2179], ["Fe", "2a", 0.25, 0.25, 0.7186], ["Al", "2b", 0.25, 0.75, 0.7178]], "relaxed_in": "r²SCAN", "starting_structure": "a calculated one from the Alexandria database"}, "ground_state": {"method": "r²SCAN", "program": "dft", "energy_above_hull_meV_per_atom": 41, "magnetic_order": "antiferromagnetic"}, "notes_on_the_results": {"notes": ["The free electrons' plasma energy is 4.24 eV (4.9 along a, 2.7 along b and 4.7 along c). The plasmon is given for light polarised along a, where the crystal conducts best. That polarisation's ε₁ first rises through zero at 0.70 eV, but with an ε₂ of 42 that is too damped to count as a plasmon. The lowest zero that is sharp, or has little loss, is the plasmon at 17.79 eV.", "Up to 8 eV, the mean ε₂ of the transitions between bands has a local peak of 45 at 0.9 eV. For light polarised along a, the ε₂ of the transitions between bands is already over 1 at 0.3 eV, the lowest energy that is looked at, so no onset is given. A clear window, in which it stays under 1 just above the plasmon, is looked for only where the plasmon lies under 5 eV.", "At 633 nm, depending on the polarisation, it reflects 61% along a, 56% along b and 58% along c, a contrast of 5 points.", "The absorption of a small sphere of it in water has no strong, clear peak between 0.5 and 5 eV, but rises to 60 μm² per μm³ by 5 eV. The sphere's plasmon needs ε₁ near −3.5 and a small ε₂.", "From 2.60 eV to 3.81 eV, ε₁ is negative for one polarisation and positive for another, and that is the widest of several such stretches. But to count as hyperbolic it has to be larger in size than ε₂ in both, and no such range is 0.05 eV wide. Within that stretch it comes nearest at 3.06 eV, where ε is −1.6 + 13i along a, 1.7 + 14i along b and −0.98 + 14i along c."]}, "run_times": {"this_property": ["r²SCAN single point with independent-particle optics (8 atoms, 784 k-points, 392-point k-mesh for the optics, 123 bands, k·p interpolation between the k-points, spin-polarised): 98 s on 16 vCPUs (Intel Xeon)."]}}